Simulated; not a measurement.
{"title": "Diffusion of H through RhAl, as an interstitial", "series": ["H in intermetallic compounds, between the sites", "Light impurities in RhAl, between the sites"], "method": "Plane-wave PAW DFT in VASP 6.6.1, in a neutral periodic cell of the ideal crystal, of fixed size, with no spin–orbit coupling. The supercells have no spin, though PBEsol tested the guest's main structures for a moment. The learned potentials PET-OMat-S 1.0 and PET-MAD-S 1.6 proposed structures and shaped the optimiser's steps, and give none of the values. r²SCAN relaxed them with quicker settings: a coarse 2×2×2 k-mesh, a smearing of 0.2 eV, a cutoff of 400 eV, and softer PAW datasets, some with fewer semicore shells. Those also gave the guest's force constants, by central differences with the host held still. Its final energies are single points at 500 eV, with the recommended or harder datasets, on a 5×5×5 mesh in the coarse mesh's density (Harris's energy), extrapolated from a smearing of 0.1 eV to none. For those each structure was given any symmetry that it had within 0.1 Å, and stretched to those datasets' lattice, which was relaxed at 800 eV. r²SCAN+rVV10, PBEsol and RPBE gave single points at those structures on the coarse mesh, stretched to each one's own lattice (for r²SCAN+rVV10 only to first order, by the pressure), and take r²SCAN's correction for the mesh and its force constants. Each relaxed its own gases and elements.", "search": "Between them the potentials found 4 forms and tried 25 paths. r²SCAN's runs on those that could matter numbered 2 for single points, 1 for relaxations and 1 for searches for saddles. Each new saddle that converged was followed down to its ends. Twenty random cases were searched again, harder and from another seed but with the same potentials. They gave no path that was over 0.02 eV (1%) lower. The guest may push out a host atom that stays near, but the crystal has no other defect. In a real film, grain boundaries are often much faster than the lattice.", "definitions": "A migration barrier is the highest saddle of the lowest path found on which the guest can travel without end in those directions, over its lowest form. Directions are on the conventional cell's three axes. The diffusivity is a lone interstitial's, from harmonic transition-state theory for each hop found, summed over the crystal's network of them. It counts only the guest's own vibrations, and leaves out the host's, tunnelling, recrossing, expansion, melting and changes of phase. The theory fails where a barrier is under a few kT, and an error of 0.1 eV is 0.75 decades at 400 °C. The activation energy and D₀ are those of the tangent to ln D against 1/kT. The permeability is the interstitials' steady flux times a film's thickness, with 1 bar of each named gas on one side and no guest on the other. It assumes a dilute solution, surfaces in equilibrium with the gases, and that no compound of the guest forms, so under a reactive gas it's only a coefficient, to be scaled down to the guest's real activity. A relaxation volume is the defect's swelling of the crystal at a fixed shape: the rise in the cell's pressure times its volume, over the bulk modulus for an even scaling of the perfect crystal. A free crystal's can differ much where the crystal is anisotropic or its atoms shift under pressure, and a small one even in sign. The strain energy is roughly what the even swelling would release, and hasn't been taken off.", "known_errors": "The main method was set against measurements of hydrogen in compounds: 1 of its activation energies was off by 22% (0.10 eV too high). That had too few cases for a verdict. Any other quantity here is unchecked. In tests, a still finer mesh moved barriers by up to 0.04 eV (3%) in eight cases, harder datasets at 600 eV by up to 0.01 eV (1%) in six, and a self-consistent density by as much in five. The fine mesh's own correction can be 0.2 eV (about 10%), so the path that the coarse one chose may not be quite the lowest. The cell's size wasn't tested. Relaxation volumes come from the coarse mesh, and were up to 12% off for five interstitials, and probably about 20% for copper's vacancy, though one doubtful test gave 50%. A hop that seemed to lie well under the highest had only one single point, which can miss its top.", "host": {"name": "RhAl", "structure": "CsCl type", "space_group": "Pm-3m (221)", "r²SCAN lattice constants, Å": [2.979, 2.979, 2.979], "r²SCAN bulk modulus, under a uniform stretch with no relaxation, GPa": 214, "supercell": "108 sites, about 13 Å or more from their images", "formation energy, eV per atom": {"r²SCAN": -1.17, "r²SCAN+rVV10": -1.16, "PBEsol": -1.09, "RPBE": -1.07}, "r²SCAN mean Bader charges, e": {"Rh": -2.08, "Al": 2.08}}, "traps": "In r²SCAN, the Al vacancy binds this guest by 0.98 eV. In r²SCAN, the Rh vacancy binds this guest by 0.87 eV. Such traps lower the effective diffusivity, but not the steady permeation by interstitials.", "values": {"migration barrier in all three dimensions, eV": {"static": {"r²SCAN": 0.35, "r²SCAN+rVV10": 0.35, "PBEsol": 0.37, "RPBE": 0.35}, "with zero-point energies": {"r²SCAN": 0.36, "r²SCAN+rVV10": 0.36, "PBEsol": 0.38, "RPBE": 0.36}}, "agreement": "r²SCAN, r²SCAN+rVV10, PBEsol and RPBE put the lowest static barrier from 0.35 to 0.37 eV, a spread of 6% of r²SCAN's value.", "diffusivity": {"log₁₀ D, with D in m²/s": {"100 °C": {"r²SCAN": -11.5, "r²SCAN+rVV10": -11.5, "PBEsol": -11.7, "RPBE": -11.5}, "400 °C": {"r²SCAN": -9.3, "r²SCAN+rVV10": -9.3, "PBEsol": -9.4, "RPBE": -9.3}, "800 °C": {"r²SCAN": -8.3, "r²SCAN+rVV10": -8.3, "PBEsol": -8.4, "RPBE": -8.3}}, "activation energy at 400 °C, eV": {"r²SCAN": 0.36, "r²SCAN+rVV10": 0.36, "PBEsol": 0.38, "RPBE": 0.36}, "log₁₀ D₀ at 400 °C, with D₀ in m²/s": {"r²SCAN": -6.6, "r²SCAN+rVV10": -6.6, "PBEsol": -6.6, "RPBE": -6.6}}, "r²SCAN's diffusivity of deuterium over that of H": {"100 °C": 0.83, "400 °C": 0.74, "800 °C": 0.72}, "log₁₀ of the permeability, in atoms m⁻¹ s⁻¹": {"under H₂": {"100 °C": {"r²SCAN": -4.6, "r²SCAN+rVV10": -4.4, "PBEsol": -1.6, "RPBE": -4.6}, "400 °C": {"r²SCAN": 6.1, "r²SCAN+rVV10": 6.3, "PBEsol": 7.8, "RPBE": 6.2}, "800 °C": {"r²SCAN": 11.1, "r²SCAN+rVV10": 11.2, "PBEsol": 12.2, "RPBE": 11.2}}}}, "the lowest form, in r²SCAN": {"form": "The guest lies 1.49 Å from the nearest site, which is one of Rh.", "guest's nearest atoms' distances, Å": {"Rh": [1.64, 1.64]}, "guest's Bader charge, e": -0.38, "guest's Bader volume, Å³": 3.6, "quanta of the guest's vibrations, meV": [46, 46, 256], "relaxation volume, Å³": 4.6, "strain energy of the fixed cell, eV": 0.01, "atoms around the guest (x y z from it, Å)": "Rh 0.00 0.00 1.64; Rh 0.00 0.00 -1.64; Al -1.52 -1.52 0.00; Al 1.52 1.52 0.00; Al -1.52 1.52 0.00; Al 1.52 -1.52 0.00; Rh -2.97 0.00 -1.49; Rh 0.00 -2.97 -1.49; Rh -2.97 0.00 1.49; Rh 0.00 -2.97 1.49; Rh 0.00 2.97 -1.49; Rh 2.97 0.00 -1.49; Rh 0.00 2.97 1.49; Rh 2.97 0.00 1.49"}, "the highest saddle for travel in all three dimensions, in r²SCAN": {"on a hop in which": "the guest moves 2.11 Å", "form": "The guest lies 1.57 Å from the nearest site, which is one of Al.", "guest's nearest atoms' distances, Å": {"Rh": [1.66, 2.12, 2.12], "Al": [1.76, 1.76]}, "guest's Bader charge, e": -0.54, "guest's Bader volume, Å³": 4.0, "quanta of the guest's vibrations across the path, meV": [181, 200], "relaxation volume, Å³": 4.2, "strain energy of the fixed cell, eV": 0.01, "atoms around the guest (x y z from it, Å)": "Rh 0.00 1.17 1.17; Al -1.68 -0.39 -0.39; Al 1.68 -0.39 -0.39; Rh 0.00 -1.80 1.12; Rh 0.00 1.12 -1.80; Rh 0.00 -1.84 -1.84; Al 1.51 -0.35 2.64; Al -1.51 -0.35 2.64; Al 1.51 2.64 -0.35; Al -1.51 2.64 -0.35; Rh -2.99 1.15 1.15; Rh 2.99 1.15 1.15"}, "path": {"about": "These hops can be repeated without end, with any steps between forms that differ by under 0.35 Å, which are taken to have no barrier and aren't listed. Energies here are r²SCAN's with the quicker settings, which can be 0.1 eV or more off, over form A, which is the lowest. A form with no energy wasn't fully relaxed in DFT, and its shape may be a learned potential's.", "forms": {"A": {"energy, eV": 0.0, "form": "The guest lies 1.49 Å from the nearest site, which is one of Rh.", "guest's nearest atoms' distances, Å": {"Rh": [1.64, 1.64]}}}, "hops": [{"from": "A", "to": "A", "in which": "the guest moves 2.11 Å", "top, eV": 0.32}]}, "run_times": ["a perfect crystal, relaxed in r²SCAN in VASP, 4 runs (1 to 2 atoms): 44 to 87 s each on 32 vCPUs (AMD EPYC, Intel Xeon).", "a perfect crystal, relaxed in PBEsol in VASP, 3 runs (1 to 2 atoms): 27 to 45 s each on 32 vCPUs (AMD EPYC).", "a perfect crystal, relaxed in RPBE in VASP, 3 runs (1 to 2 atoms): 27 to 59 s each on 32 vCPUs (AMD EPYC).", "a perfect crystal, relaxed in r²SCAN+rVV10 in VASP, 3 runs (1 to 2 atoms): 52 to 92 s each on 32 vCPUs (AMD EPYC).", "a reference gas, relaxed in r²SCAN in VASP, with its vibrations (2 atoms): 197 s on 16 vCPUs (AMD EPYC).", "a reference gas, relaxed in PBEsol in VASP, with its vibrations (2 atoms): 195 s on 16 vCPUs (AMD EPYC).", "a reference gas, relaxed in RPBE in VASP, with its vibrations (2 atoms): 90 s on 16 vCPUs (AMD EPYC).", "a reference gas, relaxed in r²SCAN+rVV10 in VASP, with its vibrations (2 atoms): 550 s on 16 vCPUs (AMD EPYC).", "single points in r²SCAN and r²SCAN+rVV10 in VASP, with Bader charges by critic2, and r²SCAN's levels on the fine mesh, 3 runs (108 to 109 atoms): 2,044 to 3,658 s each on 32 vCPUs (AMD EPYC, Intel Xeon).", "a PBEsol single point in VASP, on the coarse mesh, 3 runs (108 to 109 atoms): 672 to 939 s each on 16 vCPUs (AMD EPYC, Intel Xeon).", "a RPBE single point in VASP, on the coarse mesh, 3 runs (108 to 109 atoms): 737 to 1,059 s each on 16 vCPUs (AMD EPYC, Intel Xeon).", "a search for forms and paths with the learned potential PET-OMat-S 1.0, which only proposes structures (109 atoms): 289 s on 8 vCPUs (AMD EPYC).", "a search for forms and paths with the learned potential PET-MAD-S 1.6, which only proposes structures (109 atoms): 260 s on 8 vCPUs (Intel Xeon).", "the choice of the next runs, with any further paths from the learned potential PET-OMat-S 1.0, 3 runs: 1 to 2 s each on 4 vCPUs (AMD EPYC).", "a r²SCAN single point in VASP, to screen a proposed structure, 2 runs (109 atoms): 437 to 664 s each on 16 vCPUs (AMD EPYC, Intel Xeon).", "a r²SCAN relaxation in VASP, with the guest's force constants (109 atoms): 1,092 s on 32 vCPUs (AMD EPYC).", "a r²SCAN search for a saddle in VASP, with the guest's force constants and a descent to its ends (109 atoms): 3,085 s on 32 vCPUs (AMD EPYC).", "PBEsol single points in VASP, with and without spin, 2 runs (109 atoms): 1,188 to 1,319 s each on 16 vCPUs (AMD EPYC)."]}